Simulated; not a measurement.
{"formula": "Pr3WO6Cl3", "space_group": "P6_3/m", "property": "Bader charges", "method": {"name": "r²SCAN, with Bader's analysis of the density", "program": "our DFT code", "known_error": "In our tests on ten compounds of lanthanides with 4f in the core, our DFT code's charge on the lanthanide was 0.03 to 0.08 e higher than VASP's, and no other element's differed by more."}, "notes": ["A Bader charge is not an oxidation state: in a salt it's usually smaller, and in an alloy it also counts how the atoms share the space.", "Our own script averages the atoms' charges, and gives any maximum of the density on a bond between two like atoms of a non-metal or metalloid to those atoms.", "The values leave out spin–orbit coupling.", "The remaining notes are on the crystal's structure and ground state.", "Pr is calculated as trivalent, with its 4f electrons held in the core, so their moment and levels are left out. Its PAW file is pslibrary's, regenerated with an added f projector that was set by agreement with VASP.", "Pr's filled 4f level can really lie above the anions' bands, and narrow the gap greatly.", "The gap in r²SCAN is usually too narrow, unless a real 4f level lies inside it.", "The ground state's values with spin–orbit coupling are our DFT code's without it, plus the changes that VASP finds in r²SCAN, since our DFT code can't add it with our PAW files that hold 4f electrons in the core."], "values": {"mean_charges_e": {"Pr": 2.27, "W": 3.07, "O": -1.27, "Cl": -0.76}, "mean_basin_volumes_Å3": {"Pr": 16.7, "W": 9.0, "O": 12.1, "Cl": 24.5}}, "structure": {"cell": {"a": 9.366, "c": 5.401}, "sites": [["Pr", "6h", 0.4045, 0.0905, 0.25], ["W", "2c", "1/3", "2/3", 0.25], ["O", "12i", 0.1624, 0.5255, 0.0211], ["Cl", "6h", 0.0478, 0.8073, 0.25]], "relaxed_in": "r²SCAN", "starting_structure": "a calculated one from the Materials Project"}, "ground_state": {"method": "r²SCAN", "program": "our DFT code", "energy_above_hull_meV_per_atom": 0, "magnetic_order_without_4f_moments": "none"}, "run_times": {"this_property": ["Our DFT code, r²SCAN single point with Bader charges (26 atoms, 112 k-points): 38 s on 4 vCPUs (AMD EPYC)."]}}